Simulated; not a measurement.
{"formula": "C15H16O2S2", "space_group": "P-1", "property": "Bader charges", "method": {"name": "r²SCAN+rVV10, with Bader's analysis of the density", "program": "our DFT code", "known_error": "In our tests on over 100 crystals, our DFT code's and VASP's mean charges of an element differed by 0.01 e in the median, and by about 0.3 e at most, in perchlorates, where our DFT code's match a calculation with all the electrons."}, "notes": ["Sites are numbered by element in the order of the structure's list, and are given only where an element's atoms differ by 0.05 e or more.", "A Bader charge is not an oxidation state: in a salt it's usually smaller, and in an alloy it also counts how the atoms share the space.", "Our own script averages the atoms' charges, and gives any maximum of the density on a bond between two like atoms of a non-metal or metalloid to those atoms.", "The remaining notes are on the crystal's structure and ground state.", "In a crystal of molecules, the gap in r²SCAN+rVV10 was typically 35 to 45% narrower than by G₀W₀ in our tests."], "structure": {"cell": {"a": 7.431, "b": 9.65, "c": 10.456, "alpha": 72.91, "beta": 70.11, "gamma": 74.57}, "sites": [["C", "2i", -0.012, 0.326, 0.0911], ["C", "2i", 0.247, 0.0804, 0.4115], ["C", "2i", 0.2438, 0.3979, 0.4702], ["C", "2i", 0.2455, 0.4893, 0.5474], ["C", "2i", 0.2418, 0.649, 0.5162], ["C", "2i", 0.249, 0.2505, 0.5595], ["C", "2i", 0.2521, 0.1093, 0.5434], ["C", "2i", 0.2528, 0.1272, 0.9466], ["C", "2i", 0.2526, 0.2688, 0.687], ["C", "2i", 0.2542, 0.8848, 0.1399], ["C", "2i", 0.2554, 0.153, 0.8031], ["C", "2i", 0.2589, -0.0089, 0.6575], ["C", "2i", 0.2577, 0.9791, 1.0003], ["C", "2i", 0.2597, 0.0157, 0.7815], ["C", "2i", 0.4851, 0.409, 0.2037], ["H", "2i", 0.0319, 0.585, 0.8581], ["H", "2i", 0.0701, 0.6317, 0.9986], ["H", "2i", 0.0866, 0.761, 0.8357], ["H", "2i", 0.0971, 0.0932, 0.4091], ["H", "2i", 0.1221, 0.8369, 0.1863], ["H", "2i", 0.1158, 0.7008, 0.5889], ["H", "2i", 0.2317, 0.6981, 0.4103], ["H", "2i", 0.2654, 0.881, 0.6477], ["H", "2i", 0.259, 0.9505, 0.2069], ["H", "2i", 0.3189, 0.9672, 0.4047], ["H", "2i", 0.3171, 0.1546, 0.3178], ["H", "2i", 0.3781, 0.7929, 0.1348], ["H", "2i", 0.3735, 0.6705, 0.5258], ["H", "2i", 0.427, 0.521, 0.7893], ["H", "2i", 0.4907, 0.423, 0.0953], ["H", "2i", 0.4611, 0.7069, 0.7567], ["O", "2i", 0.2511, 0.4126, 0.6798], ["O", "2i", 0.263, 0.9099, 0.9016], ["S", "2i", 0.2314, 0.4593, 0.2978], ["S", "2i", 0.2474, 0.2552, 0.037]], "relaxed_in": "r²SCAN+rVV10", "starting_structure": "a measured one from the Crystallography Open Database"}, "values": {"mean_charges_e": {"C": 0.09, "H": 0.05, "O": -1.16, "S": 0.09}, "charges_of_unlike_sites_e": {"C1": -0.12, "C2": -0.01, "C3": -0.12, "C4": 0.43, "C5": 0.0, "C6": -0.01, "C7": 0.03, "C8": -0.1, "C9": 0.47, "C10": 0.0, "C11": 0.03, "C12": 0.0, "C13": 0.45, "C14": 0.44, "C15": -0.13, "H1": 0.07, "H2": 0.05, "H3": 0.05, "H4": 0.02, "H5": 0.06, "H6": 0.05, "H7": 0.06, "H8": 0.04, "H9": 0.06, "H10": 0.02, "H11": 0.05, "H12": 0.05, "H13": 0.05, "H14": 0.07, "H15": 0.05, "H16": 0.04}, "mean_basin_volumes_Å3": {"C": 9.7, "H": 6.5, "O": 14.3, "S": 25.6}}, "ground_state": {"method": "r²SCAN+rVV10", "program": "our DFT code", "energy_above_hull_meV_per_atom": 165, "magnetic_order": "none"}, "notes_on_the_results": {"notes": ["The remaining notes are on the crystal's structure and ground state.", "Its volume ends 9% smaller than in the measured structure from which it began. The calculation leaves out thermal and zero-point expansion."]}, "run_times": {"this_property": ["Our DFT code, r²SCAN+rVV10 single point with Bader charges (70 atoms, 72 k-points): 44 s on 16 vCPUs (AMD EPYC)."]}}